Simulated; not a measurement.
{"formula": "MgSc2Se4", "space_group": "Fd-3m", "property": "large polarons", "method": {"name": "r²SCAN, by Fröhlich's model and Feynman's solution of it, from the band masses, the Born charges and the vibrations at Γ", "program": "dft", "known_error": "In our tests on six simple semiconductors and halides, the electrons' coupling lay within 20% of the value that follows from measurements in five (listed by Devreese, arXiv:cond-mat/0004497) and was half of it in CuCl (whose measured phonon we took from memory), and holes, edges of d or f bands and compounds of Pb, Bi or Po weren't tested."}, "notes": ["Spin–orbit coupling is left out. Where the edge is made of the p, d or f levels of Se, it can change a mass severalfold, and the other values change with the mass.", "Masses are in electron masses, at the polar phonons' energy from each band edge, and α is the Fröhlich coupling. The model leaves out short-range forces, which can trap a carrier whatever its α.", "The remaining notes are on the crystal's structure and ground state.", "The gap in r²SCAN is typically 20 to 30% too narrow, by our tests."], "caution": "The crystal's structure or ground state is in some doubt; see the notes after the results.", "values": {"electron_frohlich_coupling": 1.16, "electron_polaron_binding_meV": 43, "electron_polaron_mass_m_e": 0.64, "hole_frohlich_coupling": 1.4, "hole_polaron_binding_meV": 52, "hole_polaron_mass_m_e": 1.1, "mean_longitudinal_polar_phonon_meV": 36}, "structure": {"origin_choice": 2, "cell": {"a": 11.176}, "sites": [["Mg", "8a", 0.125, 0.125, 0.125], ["Sc", "16d", 0.5, 0.5, 0.5], ["Se", "32e", 0.2575, 0.2575, 0.2575]], "relaxed_in": "r²SCAN", "starting_structure": "a calculated one from the Materials Project"}, "ground_state": {"method": "r²SCAN", "program": "dft", "energy_above_hull_meV_per_atom": 0, "magnetic_order": "none"}, "notes_on_the_results": {"notes": ["ε∞ is 6.61 and ε₀ is 14.6, and 1/ε∞ − 1/ε₀, as a mean over directions, is 0.0829. The longitudinal polar modes that screen most lie between 28 and 40 meV.", "Electrons, at Γ: the conductivity mass is 0.52, and α uses ⟨√m⟩² = 0.52. Summed over the polar modes, α is 1.16, and with a mean phonon of 36 meV the length √(ħ/2mω) is 14.2 Å. The polaron is bound by 42.8 meV, and its mass is 0.64.", "Holes, at Γ: the conductivity mass is 0.87, and α uses ⟨√m⟩² = 0.76, over 3 bands. Summed over the polar modes, α is 1.40, and with a mean phonon of 36 meV the length √(ħ/2mω) is 11.8 Å. The polaron is bound by 51.9 meV, and its mass is 1.1. By direction and band, the masses run from about 0.20 to 2.0 or more, so one mass stands for them only roughly.", "The remaining notes are on the crystal's structure and ground state.", "Learned potentials relaxed some other structures of this formula and put them higher, and DFT didn't calculate them, so one may still be lower."]}, "run_times": {"this_property": ["r²SCAN DFPT Γ-point phonons, permittivity and Born charges with their ground state (14 atoms, 4×4×4 k-mesh, 6×6×6 k-mesh for the field's response in a reduced basis): 8.0 min on 16 vCPUs (Intel Xeon).", "r²SCAN single point with band energies (14 atoms, 3×3×3 k-mesh, bands at 49 k-points): 7 s on 16 vCPUs (AMD EPYC).", "Together these used 2.2 vCPU-hours."]}}